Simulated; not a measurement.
{"formula": "Ba3Ce2(CO3)5F2", "space_group": "C2/m", "property": "band gap and magnetic moments under pressure", "method": {"name": "r²SCAN+U (U = 1 eV on Ce), from cells of slightly less and more volume with the shape and atoms relaxed, at 0 K", "program": "dft", "known_error": "In our tests of r²SCAN on nine mostly stiff crystals without moments, the gap's dE/d ln V was on average 1.0 eV from the measured one and its dE/dP 7 meV per GPa, though a soft crystal's error per GPa can be many times that, and those tests say nothing of a magnet's slopes."}, "notes": ["The remaining notes are on the crystal's structure and ground state.", "In our tests on UO₂, CeO₂ and CeF₃, the gap in r²SCAN+U was about 1 to 3 eV too narrow (against the measured gaps in Chen and Kaltsoyannis, J. Phys. Chem. C 126, 11426, 2022; Lukens et al., Chemical Science, 2023; and Itoh et al., Journal of Luminescence, 2009).", "r²SCAN+U can choose the wrong magnetic order, or give one to a crystal that really has none."], "caution": "Some of these results are doubtful; see the notes after them.", "values": {"gap_slope_with_pressure_meV_per_GPa": -7.4, "gap_slope_with_log_volume_eV": 0.53, "least_direct_gap_slope_with_log_volume_eV": 0.52, "log_moment_slope_with_log_volume": 0.02, "hydrostatic_bulk_modulus_GPa": 72.7}, "structure": {"cell": {"a": 21.415, "b": 5.088, "c": 13.222, "beta": 94.74}, "sites": [["Ba", "2a", 0, 0, 0], ["Ba", "2d", 0, 0.5, 0.5], ["Ba", "4i", 0.1858, 0, 0.5952], ["Ba", "4i", 0.3076, 0, 0.8992], ["Ce", "4i", 0.1004, 0, 0.3148], ["Ce", "4i", 0.395, 0, 0.2116], ["C", "4i", 0.0411, 0, 0.7006], ["C", "4i", 0.15, 0, 0.9601], ["C", "4i", 0.2543, 0, 0.2243], ["C", "4i", 0.3392, 0, 0.598], ["C", "4i", 0.4516, 0, 0.8535], ["O", "4i", 0.0992, 0, 0.7344], ["O", "4i", 0.1943, 0, 0.2196], ["O", "4i", 0.2055, 0, 0.0032], ["O", "4i", 0.3976, 0, 0.6319], ["O", "4i", 0.4904, 0, 0.1139], ["O", "8j", 0.0121, 0.2188, 0.6869], ["O", "8j", 0.0781, 0.2809, 0.1593], ["O", "8j", 0.1208, 0.2186, 0.9413], ["O", "8j", 0.1893, 0.2799, 0.4158], ["O", "8j", 0.2149, 0.2829, 0.7757], ["F", "4i", 0.0727, 0, 0.4846], ["F", "4i", 0.3754, 0, 0.3876]], "relaxed_in": "r²SCAN+U (U = 1 eV on Ce)", "starting_structure": "a calculated one from the Materials Project"}, "ground_state": {"method": "r²SCAN+U", "program": "dft", "energy_above_hull_meV_per_atom": 1, "band_gap_eV": 1.99, "magnetic_order": "ferromagnetic", "kind_of_order_is_decided_in_this_method": false}, "notes_on_the_results": {"notes": ["With 2% less and more volume (steps of 0.02 in ln V), and the shape and atoms relaxed, in the same magnetic order, the pressure changes by +1.53 and −1.38 GPa, which is a bulk modulus of 72.7 GPa. Each 1% of volume changes a by 0.26%, b by 0.26% and c by 0.49%, and the angles too.", "The r²SCAN+U gap changes by −12 meV when squeezed and by +10 meV when stretched, so dE/d ln V is 0.53 eV and dE/dP is −7.4 meV per GPa.", "The gap stays direct, so the least direct gap has nearly the same slope.", "The integral of the spin density's size, which is 0.08 μB per atom, changes by −0.03% when squeezed and by +0.03% when stretched, so d ln m/d ln V is 0.02. The net moment doesn't change.", "A slope of under 1 eV in the volume is within the method's error, so even its sign is unsure.", "The remaining notes are on the crystal's structure and ground state.", "The magnetic order is undecided, since the lowest states are too close to rank with confidence."]}, "run_times": {"this_property": ["r²SCAN+U relaxation in a fixed cell, 7 runs (54 atoms, 60 k-points, spin-polarised): from 9.1 min (6 steps) to 50 min (10 steps) on 16 vCPUs, summing to 3.3 h.", "r²SCAN+U single point with band energies, 3 runs (54 atoms, 60 k-points, bands at 27 k-points, spin-polarised): 8.0 to 8.6 min each on 16 vCPUs (Intel Xeon), summing to 25 min.", "Together these used 59 vCPU-hours."]}}